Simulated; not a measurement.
{"formula": "Hf2MnPd", "space_group": "Fm-3m", "property": "optical response and colour of a metal", "method": {"name": "r²SCAN", "program": "dft", "known_error": "In our tests on 21 metals, its reflectance near 633 nm missed the measured one by 4 percentage points in the median, but by 19 to 28 in copper, TiN and AuAl₂, and in an earlier test by 38 in VN."}, "notes": ["The spectrum is that of independent particles, without local fields or spin–orbit coupling. The free electrons' damping isn't calculated, but taken as 0.1 eV. The transitions between bands are smeared by 0.1 eV, and their lifetimes, which would smooth peaks and dips, are left out.", "A reflectance is a flat surface's at normal incidence, and the colour is that of its mirror reflection in daylight. They and ε are means over polarisations. The film is free-standing and has that mean ε, and the sunlight is AM1.5G. The sphere is far smaller than the wavelength, and a value for a range is a mean over photon energy.", "The lowest plasmon is taken as the first energy at which ε₁ rises through zero with an ε₂ under 2, or under 5 if that zero is sharp. The strongest peak of energy loss can lie far higher. Over 8 eV ε₁ often grazes zero, so the plasmon can be many eV wide, and another zero could have counted. Its energy hasn't been tested against measurement."], "structure": {"cell": {"a": 6.452}, "sites": [["Hf", "8c", 0.25, 0.25, 0.25], ["Mn", "4a", 0, 0, 0], ["Pd", "4b", 0.5, 0.5, 0.5]], "relaxed_in": "r²SCAN", "starting_structure": "a calculated one from the Alexandria database"}, "values": {"unscreened_plasma_energy_of_free_electrons_eV": 4.56, "lowest_plasmon_eV": 13.35, "interband_onset_eV": null, "reflectance_percent": {"450 nm": 47, "550 nm": 54, "633 nm": 56, "650 nm": 57}, "permittivity_at_633_nm": {"ε1": -2.6, "ε2": 20}, "interband_ε2": {"0.5 eV": 43, "0.75 eV": 31, "1 eV": 43, "1.25 eV": 37, "1.5 eV": 28, "2 eV": 20, "3 eV": 13, "5 eV": 8.1}, "plasmonic_quality_−ε1/ε2_at_633_nm": 0.13, "colour_CIELAB": {"L*": 78, "a*": -1, "b*": 7, "C*": 7}, "sunlight_absorbed_by_an_opaque_piece_percent": 41, "daylight_through_a_10_nm_film_percent": 24, "absorption_of_a_small_sphere_in_water_um2_per_um3": {"400 to 700 nm": 16, "700 to 1350 nm": 4.6}, "mean_interband_ε2_from_800_to_2500_nm": 36}, "ground_state": {"method": "r²SCAN", "program": "dft", "energy_above_hull_meV_per_atom": 174, "magnetic_order": "none"}, "notes_on_the_results": {"notes": ["The mean ε₁ first rises through zero at 0.82 eV, but with an ε₂ of 36 that is too damped to count as a plasmon. The lowest zero that is sharp, or has little loss, is the plasmon at 13.35 eV.", "Up to 8 eV, the mean ε₂ of the transitions between bands has local peaks of 43 at 1.0 eV, 16 at 3.5 eV and 12 at 5.6 eV. It is already over 1 at 0.3 eV, the lowest energy that is looked at, so no onset is given. A clear window, in which it stays under 1 just above the plasmon, is looked for only where the plasmon lies under 5 eV.", "Between 0.5 and 5 eV, a small sphere of it in water absorbs with its most prominent peak at 4.72 eV, where its cross-section for each volume is 55 μm² per μm³ and ε is −0.31 + 8.0i. The sphere's plasmon needs ε₁ near −3.5 and a small ε₂.", "The remaining notes are on the crystal's structure and ground state.", "Another structure of this formula, one from OQMD in space group P4/mmm, lies 125 meV per atom below the crystal."]}, "run_times": {"this_property": ["r²SCAN single point with independent-particle optics (4 atoms, 1,024 k-points, 85 bands, k·p interpolation between the k-points): 46 s on 4 vCPUs (Intel Xeon)."]}}